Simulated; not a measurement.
{"formula": "In2F3", "space_group": "C2/m", "property": "quasiparticle band gap", "method": {"name": "G₀W₀ from r²SCAN, without phonons or spin–orbit coupling, but for the values that name the coupling", "program": "dft", "known_error": "In our tests on 16 semiconductors with heavy atoms, none an oxide, G₀W₀ from r²SCAN missed the measured band gap by 0.2 eV on average without spin–orbit coupling, and by 0.13 with it."}, "notes": ["For the gap with spin–orbit coupling, each band edge is moved as the coupling moves it in r²SCAN.", "Excitons absorb light below this gap: in our calculations on halides by 0.1 eV in a network with a narrow gap, as in PbI₂, and by 0.5 to 2.3 eV where the gap is wide or the complexes are separate, as in NaCl, LiF and Cs₂TiBr₆.", "The DFT code gives the quasiparticle levels, and our own scripts extrapolate them in plane waves and k-points and interpolate them onto a denser mesh of k-points.", "Coordinates of k are in the reciprocal axes of the conventional cell."], "caution": "Some of these results are doubtful; see the notes after them.", "structure": {"cell": {"a": 15.227, "b": 4.276, "c": 5.999, "beta": 112.8}, "sites": [["In", "4i", 0.0349, 0, 0.2507], ["In", "4i", 0.2676, 0, 0.7979], ["F", "4i", 0.0874, 0, 0.6434], ["F", "4i", 0.1932, 0, 0.377], ["F", "4i", 0.438, 0, 0.6792]], "relaxed_in": "r²SCAN", "starting_structure": "a calculated one from the Alexandria database"}, "values": {"band_gap_eV": 2.66, "gap_type": "indirect", "valence_top_at": "zone-boundary point k = (1, 0, 0)", "conduction_bottom_at": "zone-boundary point k = (0, 0, 0.5)", "least_direct_gap_eV": 3.67, "least_direct_gap_at": "near k = (0.92, 0, −0.08)", "numerical_error_eV": 0.06, "quasiparticle_weight_at_valence_top": 0.78, "quasiparticle_weight_at_conduction_bottom": 0.81, "gap_between_the_same_states_in_r²SCAN_eV": 1.28, "gap_between_the_same_states_with_bare_exchange_eV": 6.4, "band_gap_with_spin_orbit_eV": 2.66, "least_direct_gap_with_spin_orbit_eV": 3.66}, "ground_state": {"method": "r²SCAN", "program": "dft", "energy_above_hull_meV_per_atom": 1, "band_gap_eV": 1.28, "magnetic_order": "none"}, "notes_on_the_results": {"notes": ["On 72 k-points, with the screening and the empty bands cut off at 100 eV, G₀W₀'s gap is an unconverged 2.54 eV. Extrapolating the mesh, from 36 and 72 points, changes that by −0.01 eV. Extrapolating the basis, by runs with harder PAW files and cutoffs of up to 260 eV on a coarser mesh, and by a remainder that is fitted to higher cutoffs in small cells, changes it by +0.13 eV. The numerical error is about ±0.06 eV, mostly from the basis.", "G₀W₀ more than doubles r²SCAN's gap, so it depends more than usual on that start. In our tests on 14 such crystals, a start from HSE06 gave 0.1 to 1.3 eV more, with a median of 0.45.", "Spin–orbit coupling changes r²SCAN's gap by under 0.02 eV."]}, "run_times": {"this_property": ["G₀W₀@r²SCAN quasiparticle energies with their ground state, 3 runs (10 atoms): from 12 s (36 k-points, 456 bands, 100 eV screening cutoff) to 87 s (2×2×2 k-mesh, 1,777 bands, 260 eV screening cutoff) on 16 vCPUs (Intel Xeon), summing to 2.1 min.", "G₀W₀@r²SCAN quasiparticle energies with their ground state, 3 runs (10 atoms, 2×2×2 k-mesh): from 8 s (456 bands, 100 eV screening cutoff) to 37 s (929 bands, 165 eV screening cutoff) on 4 vCPUs, summing to 60 s.", "r²SCAN single point with band energies, 2 runs (10 atoms, 48 k-points): 6 s (bands at 1 k-point) and 9 s (bands at 27 k-points) on 4 vCPUs (Intel Xeon).", "r²SCAN+SOC single point with band energies (10 atoms, 48 k-points, with a search for the band edges over many further k-points): 11 s on 16 vCPUs (Intel Xeon).", "Together these used 42 vCPU-minutes."]}}